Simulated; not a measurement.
{"formula": "Na3YU2Se6", "space_group": "C2/m", "property": "altermagnetism and spin splitting", "method": {"name": "r²SCAN+rVV10", "program": "dft", "known_error": "Its classing of a given order agreed with a second analysis for all 137 antiferromagnets in our tests, so it is as sure as the calculated order and structure."}, "notes": ["These values belong to the calculated collinear order, which may well not be the real one, and another order would have others.", "The values leave out spin–orbit coupling.", "The remaining notes are on the crystal's structure and ground state.", "A partly filled 5f shell has several states in r²SCAN, and a calculation can end in one that is up to 0.1 eV per atom above the lowest, with another gap and another ranking of the magnetic orders.", "The moments on uranium are the spins alone, without the orbital moment, which opposes the spin and is usually as large or larger. The real moments on uranium, and their order, may be quite different, or they may vanish.", "r²SCAN puts the filled 5f levels of uranium too high and the empty ones too low, so the real gap may be much wider than r²SCAN's.", "The ground state's band edges weren't searched for again with spin–orbit coupling, so its gap with that may be too wide. The ground state's two gaps alone don't show whether spin–orbit coupling has inverted the bands.", "With spin–orbit coupling a gap in r²SCAN+rVV10 is usually too narrow, unless the bands are inverted, so it needn't be nearer the real one than the gap without.", "r²SCAN+rVV10 can choose the wrong magnetic order, or give one to a crystal that really has none."], "values": {"is_altermagnet": false, "largest_spin_moment_within_a_sphere_μB": 2.63}, "structure": {"cell": {"a": 7.256, "b": 12.567, "c": 7.292, "beta": 109.37}, "sites": [["Na", "2a", 0, 0, 0], ["Na", "4g", 0, 0.3328, 0], ["Y", "2d", 0, 0.5, 0.5], ["U", "4h", 0, 0.1667, 0.5], ["Se", "4i", 0.2521, 0, 0.7376], ["Se", "8j", 0.243, 0.3365, 0.7383]], "relaxed_in": "r²SCAN+rVV10", "starting_structure": "a calculated one from the Alexandria database"}, "ground_state": {"method": "r²SCAN+rVV10", "program": "dft", "energy_above_hull_meV_per_atom": 6, "magnetic_order": "antiferromagnetic"}, "notes_on_the_results": {"notes": ["In the calculated order, spins are opposed in 1/3 of the U–U pairs at 4.19 Å. The real crystal's pattern can be another.", "It isn't an altermagnet, since a translation takes one spin's atoms to the other's, which makes the two spins' bands the same at every k-point. None of the orders that were searched is one."]}}